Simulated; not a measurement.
{"formula": "NaCaCrH6", "space_group": "F-43m", "property": "band gap", "method": {"name": "HSE06, without phonons or spin–orbit coupling", "program": "dft", "known_error": "In our tests on 44 magnetic insulators of 3d metals, HSE06 missed the measured gap, mostly an edge of absorption, by 0.7 eV on average, and was usually too wide."}, "notes": ["Whether the gap is direct is judged in the zone of the magnetic cell, which is 4 times as large as the crystal's primitive cell and folds its bands.", "HSE06 can open a false gap in a magnetic chalcogenide, pnictide or intermetallic compound of V, Cr, Fe, Co or Ni that is really a metal, or make a real gap far too wide: in one of our tests three times the measured one.", "Excitations within a partly filled d shell can absorb light far below this gap.", "The remaining notes are on the crystal's structure and ground state.", "r²SCAN can choose the wrong magnetic order, or give one to a crystal that really has none."], "values": {"band_gap_eV": 4.66, "gap_type": "indirect", "least_direct_gap_eV": 4.86}, "structure": {"cell": {"a": 7.234}, "sites": [["Na", "4a", 0, 0, 0], ["Ca", "4b", 0.5, 0.5, 0.5], ["Cr", "4c", 0.25, 0.25, 0.25], ["H", "24g", 0.0146, 0.25, 0.25]], "relaxed_in": "r²SCAN", "starting_structure": "a calculated one, made by putting other elements into a structure from the Materials Project or the Crystallography Open Database and relaxing it with the learned potential PET-OMat"}, "ground_state": {"method": "r²SCAN", "program": "dft", "energy_above_hull_meV_per_atom": 0, "band_gap_eV": 3.19, "magnetic_order": "antiferromagnetic"}, "run_times": {"this_property": ["HSE06 single point with band energies (36 atoms, 16 k-points, bands at 2 k-points, spin-polarised): 50 s on 16 vCPUs (Intel Xeon)."]}}